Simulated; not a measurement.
{"formula": "LaSc2", "space_group": "P-3m1", "property": "relaxed structure and formation energy", "method": {"name": "r²SCAN", "program": "dft", "known_error": "On alloys and other crystals with few anions or none in our tests, it missed measured formation enthalpies by 0.05 eV per atom and volumes by 1.5% on average. Its competing phases and elements may have used any of our builds. Put on one zero, their energies agreed within 0.13 meV per atom in nine of ten, but about one magnetic run in fifty ended in another state."}, "notes": ["A learned potential took the relaxation's first steps, and DFT finished it. No distortion of lower symmetry was looked for, except any that an order of spins or orbitals brings, so the crystal may be unstable against one.", "The hull is built from a list of measured and predicted phases of these elements, in the same method. Most of those were relaxed by a learned potential and then loosely by DFT, which in a few left the potential's cell as it was.", "In our tests the cohesive energies of 22 transition metals missed by 0.4 eV per atom on average, and a compound carries its elements' errors in proportion.", "The states at the Fermi level are averaged over about 0.1 eV.", "A label such as Sc1 counts that element's sites, in the structure's order.", "The formation energy is relative to double hcp La and hcp Sc (ferromagnetic in r²SCAN, unlike the real metal; the moments lower that metal by about 40 meV per Sc atom).", "Our list of phases has no other structure of this formula, so none was compared.", "r²SCAN can give a metal moments that are too large, or that the real one lacks, and can choose the wrong order."], "structure": {"cell": {"a": 3.419, "c": 16.974}, "sites": [["La", "2d", "1/3", "2/3", 0.104], ["Sc", "2d", "1/3", "2/3", 0.4218], ["Sc", "2d", "1/3", "2/3", 0.7296]], "relaxed_in": "r²SCAN", "before_relaxation": {"source": "a calculated one from the Alexandria database", "space_group": "P-3m1", "cell": {"a": 3.436, "c": 16.554}, "sites": [["La", "2d", "1/3", "2/3", 0.1011], ["Sc", "2d", "1/3", "2/3", 0.4237], ["Sc", "2d", "1/3", "2/3", 0.7284]]}}, "values": {"formation_energy_eV_per_atom": 0.077, "energy_above_hull_meV_per_atom": 77, "cohesive_energy_eV_per_atom": 3.92, "band_gap_eV": 0.0, "states_at_fermi_level_per_eV_per_atom": 0.95, "unenhanced_sommerfeld_coefficient_mJ_per_K2_per_mol_of_atoms": 2.23, "density_g_per_cm3": 4.42, "volume_Å3_per_atom": 28.63, "magnetic_order": "ferromagnetic", "kind_of_order_is_decided_in_this_method": true, "net_moment_μB_per_formula_unit": 0.7, "dimensions_of_bonding": 3, "is_polar": false, "nearest_neighbours_Å": {"Sc–Sc": 3.24, "La–La": 3.42}, "neighbours": {"La": "9 La (6 at 3.42 and 3 at 4.04 Å) and 3 Sc at 3.45 Å [anticuboctahedron]", "Sc1": "12 Sc (3 at 3.24, 3 at 3.31 and 6 at 3.42 Å) [anticuboctahedron]", "Sc2": "9 Sc (3 at 3.24 and 6 at 3.42 Å) and 3 La at 3.45 Å [anticuboctahedron]"}, "lowest_mixture_of_other_formulas": [{"formula": "Sc", "share_of_atoms": 0.667}, {"formula": "La", "share_of_atoms": 0.333}], "energy_above_that_mixture_meV_per_atom": 77}, "run_times": {"relaxation_and_ground_state": ["The learned potential PET-MAD, first guess at the structure, which DFT may not use (6 atoms): 9 s on 4 vCPUs (AMD EPYC).", "r²SCAN single point, 9 runs: from 6 s (6 atoms, 225 k-points, light settings) to 43 s (12 atoms, 144 k-points, spin-polarised, light settings) on 4 vCPUs (Intel Xeon), summing to 3.9 min.", "r²SCAN single point, 7 runs (spin-polarised): from 18 s (12 atoms, 150 k-points, light settings) to 3.7 min (12 atoms, 450 k-points) on 16 vCPUs (Intel Xeon), summing to 7.8 min.", "r²SCAN relaxation (6 atoms, 288 k-points, spin-polarised, 6 steps): 20 s on 16 vCPUs (Intel Xeon).", "r²SCAN single point with band energies (6 atoms, 900 k-points, bands at 168 k-points, spin-polarised): 26 s on 16 vCPUs (Intel Xeon).", "Together these used 2.6 vCPU-hours."]}}